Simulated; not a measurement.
{"material": "amorphous P₀.₇Ta₀.₃O₂.₅ on 3C-SiC", "family": "amorphous insulators on silicon, germanium and other cubic channels", "design": {"channel": "3C-SiC", "host": "P", "guest": "Ta", "share": 0.3, "nitrogen": 0}, "what": "one cell of amorphous P₀.₇Ta₀.₃O₂.₅", "formula": "Ta9O75P21", "method": "Quenched from the melt with the learned potential PET-MAD, which also gave the vibrations, and relaxed with its cell in r²SCAN (our DFT code). The gap with vibrations is from one snapshot, so its difference from the gap at rest is noisy. A gap is at Γ. It passes over one filled level for every 20 anions, and up to as many empty ones that are spread over fewer than ten atoms. The optical permittivity is from r²SCAN in VASP.", "check_against_measurements": {"summary": "This method failed its check, against internal photoemission from one group on 12 channels and photoemission from seven groups on silicon. Between channels, a change in the insulator's conduction edge over the channel's valence edge was 0.68 eV off (root mean square), where 0.5 was allowed and predicting no change gives 0.70. A change of insulator was 0.69 eV off for electrons, against 0.64, and 0.87 for holes, against 0.92. Without silica, both were about twice as far off as predicting no change. Against internal photoemission, the conduction edges of insulators other than silica lay 0.5 eV too low on silicon, on average, and 0.5 eV too high on germanium. Barriers for holes were 0.7 eV too high on average, and Al₂O₃'s and HfO₂'s on silicon 0.9 to 2.3 eV too high. Nine of the alloy channels weren't compared, SiGe among them. The channel's gap, which the barrier for electrons subtracts, is unchecked, as are the density, the permittivity and the bonds.", "properties": {}}, "caveats": ["By our own rule, a cell is partly crystallised if its cations' strongest Bragg peak is over half a perfect crystal's. Glassy ones have 0.15 to 0.4 of it, and some lie between.", "The hybrid's gaps of these glasses can miss those of real films by about 2 eV either way. Silica's is 9.9 eV against a measured 8.9 (Afanas'ev and Stesmans, 2000)."], "quench_ps": 14.1, "partly_crystallised": false, "density_g_cm3": 3.246, "optical_permittivity_zz": 2.447, "gap_ev": {"r2scan": 3.881, "hse06": 5.029, "dielectric_dependent_pbe0": 7.35, "dielectric_dependent_pbe0_with_vibrations": 6.908}, "cations": {"P": {"anions_around": 4.0, "median_bond_angstrom": 1.544}, "Ta": {"anions_around": 6.111, "median_bond_angstrom": 2.012}}, "largest_force_left_ev_angstrom": 0.054, "structure_from_learned_potential": {"lattice_angstrom": [[12.192, 0.0, 0.0], [0.0, 12.192, 0.0], [0.0, 0.0, 12.192]], "sites_fractional": [["O", 0.4734, 0.1311, 0.2734], ["O", 0.8091, 0.6466, 0.1771], ["O", 0.6413, 0.0664, 0.1835], ["O", 0.265, 0.8134, 0.3292], ["O", 0.7618, 0.8907, 0.5781], ["O", 0.3785, 0.8388, 0.5604], ["O", 0.5227, 0.1822, 0.935], ["O", 0.1054, 0.1268, 0.2404], ["Ta", 0.0103, 0.0019, 0.1929], ["O", 0.7883, 0.5084, 0.0245], ["P", 0.2003, 0.7981, 0.2122], ["O", 0.4552, 0.7331, 0.7101], ["O", 0.8799, 0.8508, 0.4202], ["Ta", 0.3064, 0.917, 0.4357], ["O", 0.4373, 0.5186, 0.2353], ["O", 0.7549, 0.5322, 0.7157], ["P", 0.6985, 0.1995, 0.4692], ["O", 0.5821, 0.8806, 0.0594], ["O", 0.2838, 0.0428, 0.5441], ["O", 0.6874, 0.0603, 0.9735], ["P", 0.0063, 0.5113, 0.7879], ["P", 0.6006, 0.0968, 0.8935], ["P", 0.5005, 0.5673, 0.1487], ["O", 0.2286, 0.3281, 0.8925], ["O", 0.1457, 0.9138, 0.1952], ["O", 0.3562, 0.0999, 0.8307], ["P", 0.3984, 0.9877, 0.854], ["O", 0.8638, 0.0532, 0.697], ["O", 0.9334, 0.0594, 0.3268], ["O", 0.8145, 0.5157, 0.5187], ["P", 0.8291, 0.6296, 0.4629], ["O", 0.6233, 0.4732, 0.8904], ["O", 0.6818, 0.113, 0.5613], ["O", 0.8278, 0.2194, 0.2392], ["O", 0.1279, 0.7038, 0.214], ["O", 0.6858, 0.6689, 0.0049], ["P", 0.8242, 0.846, 0.8697], ["O", 0.5562, 0.9113, 0.6485], ["O", 0.0461, 0.0548, 0.0439], ["P", 0.5013, 0.4755, 0.9102], ["O", 0.192, 0.3091, 0.3033], ["O", 0.4728, 0.5156, 0.0281], ["O", 0.6529, 0.1194, 0.7822], ["O", 0.8636, 0.0138, 0.1304], ["P", 0.6012, 0.1662, 0.2509], ["P", 0.1119, 0.3618, 0.93], ["P", 0.4502, 0.8554, 0.6618], ["O", 0.8281, 0.7208, 0.8484], ["O", 0.4276, 0.9573, 0.1715], ["O", 0.1508, 0.163, 0.4437], ["Ta", 0.8466, 0.7646, 0.2839], ["O", 0.6537, 0.3085, 0.4815], ["P", 0.4181, 0.018, 0.2786], ["Ta", 0.0325, 0.9689, 0.7329], ["O", 0.6251, 0.6768, 0.8058], ["O", 0.8283, 0.1875, 0.4478], ["O", 0.0713, 0.0808, 0.8448], ["O", 0.7358, 0.9, 0.7987], ["O", 0.2996, 0.0344, 0.3172], ["O", 0.8576, 0.7079, 0.5657], ["O", 0.0509, 0.3905, 0.8153], ["O", 0.6059, 0.2767, 0.2098], ["Ta", 0.7237, 0.9587, 0.1025], ["P", 0.5044, 0.6865, 0.8207], ["O", 0.9022, 0.5198, 0.8617], ["O", 0.7348, 0.8524, 0.2231], ["O", 0.0526, 0.246, 0.9612], ["O", 0.149, 0.8905, 0.7403], ["O", 0.9219, 0.6369, 0.3797], ["O", 0.8132, 0.3435, 0.6413], ["P", 0.1188, 0.2194, 0.3263], ["O", 0.0841, 0.0718, 0.6116], ["O", 0.0985, 0.4447, 0.0137], ["O", 0.9957, 0.2531, 0.358], ["O", 0.2965, 0.7945, 0.1279], ["O", 0.0868, 0.5986, 0.7917], ["O", 0.7979, 0.8639, 0.9902], ["O", 0.9532, 0.4971, 0.6678], ["Ta", 0.756, 0.5805, 0.8727], ["O", 0.1444, 0.9531, 0.447], ["O", 0.3575, 0.9307, 0.9563], ["P", 0.1021, 0.126, 0.9575], ["O", 0.2231, 0.1345, 0.9806], ["Ta", 0.4408, 0.831, 0.0641], ["O", 0.6307, 0.5467, 0.1619], ["O", 0.4598, 0.752, 0.9154], ["O", 0.5267, 0.9892, 0.8654], ["O", 0.7324, 0.6798, 0.4031], ["O", 0.966, 0.8747, 0.6087], ["P", 0.8293, 0.4611, 0.6405], ["P", 0.8689, 0.8371, 0.5436], ["Ta", 0.3548, 0.2373, 0.9426], ["P", 0.7313, 0.5942, 0.0953], ["O", 0.4581, 0.9452, 0.3767], ["P", 0.1608, 0.06, 0.5157], ["O", 0.4514, 0.5684, 0.8303], ["O", 0.4392, 0.374, 0.8843], ["O", 0.3754, 0.9138, 0.7507], ["O", 0.9375, 0.8904, 0.8417], ["O", 0.4891, 0.6922, 0.1276], ["P", 0.89, 0.1804, 0.3333], ["O", 0.9529, 0.8504, 0.2224], ["Ta", 0.7268, 0.0151, 0.6777], ["O", 0.3709, 0.2542, 0.0801], ["O", 0.6495, 0.1327, 0.3674]]}, "structure_after_r2scan": {"lattice_angstrom": [[12.293, -0.038, -0.231], [-0.038, 11.932, 0.833], [-0.231, 0.833, 12.194]], "sites_fractional": [["O", 0.4874, 0.1249, 0.2609], ["O", 0.8211, 0.6397, 0.2077], ["O", 0.6501, 0.0719, 0.1683], ["O", 0.2671, 0.8046, 0.3435], ["O", 0.7564, 0.9143, 0.5618], ["O", 0.368, 0.8367, 0.5749], ["O", 0.521, 0.2026, 0.8756], ["O", 0.1134, 0.1271, 0.2018], ["Ta", 0.016, 0.9967, 0.1772], ["O", 0.8035, 0.5037, 0.0673], ["P", 0.2068, 0.7885, 0.2245], ["O", 0.4538, 0.7333, 0.7363], ["O", 0.8778, 0.8541, 0.4246], ["Ta", 0.3039, 0.914, 0.4346], ["O", 0.4636, 0.4975, 0.2861], ["O", 0.7314, 0.5287, 0.7593], ["P", 0.7267, 0.2249, 0.4242], ["O", 0.5844, 0.8857, 0.0593], ["O", 0.2769, 0.0435, 0.5243], ["O", 0.6827, 0.0786, 0.9515], ["P", 0.9833, 0.5247, 0.7966], ["P", 0.5978, 0.1098, 0.8601], ["P", 0.5185, 0.553, 0.1918], ["O", 0.2348, 0.3321, 0.9001], ["O", 0.151, 0.9063, 0.1908], ["O", 0.3519, 0.1032, 0.8154], ["P", 0.3988, 0.9878, 0.8489], ["O", 0.8676, 0.0661, 0.6798], ["O", 0.9441, 0.065, 0.2979], ["O", 0.7586, 0.5252, 0.5593], ["P", 0.7972, 0.6361, 0.492], ["O", 0.626, 0.4645, 0.9477], ["O", 0.7004, 0.1448, 0.5301], ["O", 0.8246, 0.2259, 0.1935], ["O", 0.1361, 0.6901, 0.2346], ["O", 0.6932, 0.6645, 0.0333], ["P", 0.8233, 0.8494, 0.8712], ["O", 0.5467, 0.9193, 0.6473], ["O", 0.0445, 0.0344, 0.0191], ["P", 0.5055, 0.4657, 0.9659], ["O", 0.2088, 0.3072, 0.249], ["O", 0.4809, 0.5095, 0.0764], ["O", 0.6496, 0.1255, 0.7484], ["O", 0.8674, 0.0167, 0.1132], ["P", 0.6051, 0.1728, 0.2182], ["P", 0.1192, 0.3591, 0.9336], ["P", 0.4448, 0.8581, 0.6712], ["O", 0.827, 0.72, 0.8701], ["O", 0.4475, 0.9394, 0.1873], ["O", 0.1416, 0.1645, 0.4043], ["Ta", 0.8467, 0.7627, 0.2989], ["O", 0.7062, 0.3445, 0.4183], ["P", 0.4291, 0.0104, 0.2773], ["Ta", 0.0289, 0.9702, 0.7237], ["O", 0.6247, 0.6781, 0.8381], ["O", 0.8513, 0.1937, 0.4042], ["O", 0.0626, 0.0912, 0.8178], ["O", 0.7386, 0.9041, 0.7853], ["O", 0.3089, 0.0314, 0.2985], ["O", 0.8244, 0.7154, 0.5861], ["O", 0.0625, 0.4187, 0.8202], ["O", 0.5931, 0.2831, 0.1537], ["Ta", 0.7254, 0.9674, 0.0883], ["P", 0.5055, 0.684, 0.8529], ["O", 0.8984, 0.5105, 0.889], ["O", 0.7406, 0.8538, 0.2196], ["O", 0.0535, 0.2393, 0.9433], ["O", 0.1459, 0.8928, 0.751], ["O", 0.8985, 0.6296, 0.4255], ["O", 0.7635, 0.3394, 0.6879], ["P", 0.1266, 0.2225, 0.2753], ["O", 0.0793, 0.0661, 0.5819], ["O", 0.1033, 0.418, 0.0275], ["O", 0.0052, 0.2669, 0.285], ["O", 0.3046, 0.787, 0.1466], ["O", 0.0377, 0.6326, 0.7722], ["O", 0.7926, 0.8724, 0.9852], ["O", 0.9151, 0.4892, 0.691], ["Ta", 0.7549, 0.5757, 0.9094], ["O", 0.1409, 0.95, 0.4313], ["O", 0.3649, 0.9265, 0.9588], ["P", 0.0985, 0.1186, 0.9321], ["O", 0.2189, 0.1194, 0.9542], ["Ta", 0.4487, 0.8243, 0.0812], ["O", 0.648, 0.5311, 0.2012], ["O", 0.4636, 0.7458, 0.9413], ["O", 0.5261, 0.996, 0.8555], ["O", 0.7143, 0.6951, 0.4098], ["O", 0.9538, 0.8712, 0.6172], ["P", 0.789, 0.4583, 0.6818], ["P", 0.8568, 0.8444, 0.5471], ["Ta", 0.3587, 0.2186, 0.9305], ["P", 0.744, 0.5856, 0.13], ["O", 0.4596, 0.9403, 0.3916], ["P", 0.1549, 0.0576, 0.4894], ["O", 0.4548, 0.5618, 0.8722], ["O", 0.4384, 0.3659, 0.9512], ["O", 0.3724, 0.9161, 0.7531], ["O", 0.9371, 0.8934, 0.8437], ["O", 0.5046, 0.683, 0.1619], ["P", 0.8998, 0.1881, 0.2857], ["O", 0.9584, 0.8462, 0.2333], ["Ta", 0.731, 0.032, 0.6573], ["O", 0.3935, 0.1552, 0.06], ["O", 0.6621, 0.1601, 0.3368]]}, "run_times": ["r²SCAN and HSE06 on the channel's crystal in our DFT code (8 atoms): 9 s on 16 vCPUs (AMD EPYC).", "melt, quench and vibrations of the glass with PET-MAD, 6 runs (105 atoms): 1,469 to 3,062 s each on 4 vCPUs (AMD EPYC, Intel Xeon).", "r²SCAN relaxation of the glass in our DFT code, 6 runs (105 atoms): 200 to 850 s each on 16 vCPUs (AMD EPYC, Intel Xeon).", "levels of the glass in our DFT code, once with HSE06 and twice with dielectric-dependent PBE0, 6 runs (105 atoms): 244 to 574 s each on 16 vCPUs (AMD EPYC, Intel Xeon).", "melt and quench of the insulator on the channel with PET-MAD, 10 runs (234 atoms): 765 to 1,192 s each on 16 vCPUs (AMD EPYC).", "r²SCAN relaxation of the stack in our DFT code, 10 runs (234 atoms): 120 to 383 s each on 16 vCPUs (AMD EPYC, Intel Xeon)."]}